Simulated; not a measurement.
{"formula": "Y3NiPt2Zn3", "space_group": "P-62m", "property": "surface energy and work function", "of": {"face": "(1 0 -1 0)", "terminations": ["Pt, with Y at 0.43 Å beneath it as cut", "Zn, with YNiZn at 1.44 Å beneath it as cut"]}, "method": {"name": "r²SCAN on a slab", "program": "dft", "known_error": "In our r²SCAN tests, work functions were 0.2 eV too low on average and up to 0.7 (37 faces of 16 crystals), and five elements' mean surface energies within 21% of measurement; compounds' are untested."}, "notes": ["The slab has no spin, so any moment that Ni would take up at the face is left out.", "The surface stress is rough: in our test on one face of a metal, it went from 0.8 to 1.9 N/m with the mesh and the thickness.", "The cut breaks 21.9 Y–Zn (3.15 to 3.24 Å), 11.0 Pt–Zn (2.82 Å), 7.3 Y–Pt (2.90 Å) and 3.7 Y–Ni (2.89 Å) bonds per nm², for the two new faces together.", "The slab's two sides differ, so its energy and stress are their means, and any pair of numbers is in the order of the terminations.", "The slab is bare and stoichiometric. A learned potential (PET-OMat) chose its cut and starting positions, from which r²SCAN relaxed it, with its middle held. A reconstruction may have been missed, and no other thickness was tried.", "The values leave out spin–orbit coupling."], "values": {"mean_surface_energy_J_per_m2": 1.3, "work_function_eV": [3.65, 3.81], "mean_tensile_surface_stress_averaged_over_directions_N_per_m": 0.4, "outer_atoms_move_out_from_slab_middle_A": [{"Pt": -0.11}, {"Zn": -0.27}]}, "structure": {"cell": {"a": 7.157, "c": 3.826}, "sites": [["Y", "3f", 0.4032, 0, 0], ["Ni", "1a", 0, 0, 0], ["Pt", "2d", "1/3", "2/3", 0.5], ["Zn", "3g", 0.7684, 0, 0.5]], "relaxed_in": "r²SCAN", "starting_structure": "a guess, made by putting other elements into another crystal's structure, and relaxing or resizing it with learned potentials", "slab": {"atoms": 27, "thickness_A": 18.6, "surface_cell": {"a": 3.83, "b": 7.16, "gamma": 90.0}}}, "ground_state": {"method": "r²SCAN", "program": "dft", "energy_above_hull_meV_per_atom": 0, "magnetic_order": "none"}, "notes_on_the_results": {"notes": ["Another cut of this face gives 1.34 J/m², as the mean of its two sides."]}, "run_times": {"this_property": ["The learned potential PET-OMat, first guess at the structure, which DFT may not use (9 atoms): 9 s on 4 vCPUs (AMD EPYC).", "The learned potential PET-OMat, screening and relaxations of candidate slabs, 3 runs (at most 112 atoms): from 29 s (1 face) to 4.0 min (10 faces) on 16 vCPUs (AMD EPYC), summing to 5.4 min.", "r²SCAN relaxation in a fixed cell, 4 runs (cell with vacuum): from 50 s (27 atoms, 36 k-points, 5 steps) to 1.9 min (54 atoms, 30 k-points, 5 steps) on 16 vCPUs (Intel Xeon), summing to 6.0 min.", "r²SCAN single point, 5 runs: from 36 s (27 atoms, 64 k-points, cell with vacuum) to 4.1 min (54 atoms, 60 k-points, cell with vacuum) on 16 vCPUs, summing to 8.9 min.", "r²SCAN single point, 3 runs (9 atoms): from 45 s (1,088 k-points) to 2.8 min (1,320 k-points) on 4 vCPUs (Intel Xeon), summing to 5.8 min.", "Together these used 5.8 vCPU-hours.", "These runs were for 4 cuts of its faces together."]}}